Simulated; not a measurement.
{"formula": "Ba2NdIrO6", "space_group": "Fm-3m", "property": "orbital make-up of the electronic states", "method": {"name": "r²SCAN, with Löwdin's projections of the states", "program": "our DFT code", "known_error": "In our tests on 61 crystals, our DFT code and VASP agreed within 0.05 eV on a centre and 1 point on a share nine times in ten, but another choice of orbitals often changes a share by 10 to 60% of itself, and typically moves a centre by 0.1 eV, or by 0.3 for an early metal's d and 0.7 for a metal's p."}, "notes": ["Our DFT code projects the states on free atoms' orbitals, made orthogonal by Löwdin's method, and our own script averages over energy, so counts and shares are approximate.", "A shell's centre is the mean energy of the middle 80% of its filled states, over all its element's atoms, and its marks are the means around their 10% and 90% points. Its count includes its share of the bonds, so a formally empty shell has one too.", "What a shell has below the lowest energy that is counted, as in the 2s bands of N, O and F, is left out, so its count can be short.", "Energies are from the Fermi level, and states are counted down to −12 eV, or −17 for Ba 5p. A shell may have gaps between its marks, so its centre is a mean and needn't be a level. Weight in a distant band can pull a mark far out, and the centre too.", "Densities of states are of both spins, and are converged to about 5%, except beside narrow peaks and in dips. Those at the Fermi level are averaged over about 0.1 eV, so beside a steep edge they take in its tail.", "The rest of the states lies in shells that aren't named, such as most elements' outer s, or in no orbital, as between the atoms. Most metals' empty p shells aren't projected on, so their neighbours' counts and shares take in part of that weight.", "The empty d shell of Ba is projected on for the shares, and not for the counts.", "The d shells of Ba and Nd are wide enough to take in part of the neighbours' states, so their weight in the filled states and at the Fermi level can be too high.", "These states are calculated without spin–orbit coupling, which would split Ba 5p and Ir 5d.", "The remaining notes are on the crystal's structure and ground state.", "Nd is calculated as trivalent, with its 4f electrons held in the core, so their moment and levels are left out. Its PAW file is pslibrary's, regenerated with an added f projector that was set by agreement with VASP.", "Without a U, r²SCAN can turn an insulating oxide or halide with moments into a metal.", "The ground state's values with spin–orbit coupling are our DFT code's without it, plus the changes that VASP finds in r²SCAN, since our DFT code can't add it with our PAW files that hold 4f electrons in the core.", "The magnetic orders were compared without spin–orbit coupling, which is strong on Ir, and can change which is lowest.", "r²SCAN can give a metal moments that are too large, or that the real one lacks, and can choose the wrong order."], "caution": "The crystal's structure or ground state is in some doubt; see the notes after the results.", "structure": {"cell": {"a": 8.52}, "sites": [["Ba", "8c", 0.25, 0.25, 0.25], ["Nd", "4a", 0, 0, 0], ["Ir", "4b", 0.5, 0.5, 0.5], ["O", "24e", 0.2701, 0, 0]], "relaxed_in": "r²SCAN", "starting_structure": "a calculated one from the Materials Project"}, "values": {"filled_shells": {"Ba 5p": {"electrons_per_atom": 5.9, "centre_eV": -12.66, "lower_mark_eV": -12.9, "upper_mark_eV": -12.3}, "Nd 5d": {"electrons_per_atom": 1.4, "centre_eV": -3.88, "lower_mark_eV": -6.6, "upper_mark_eV": -1.4}, "Ir 5d": {"electrons_per_atom": 6.3, "centre_eV": -4.69, "lower_mark_eV": -6.7, "upper_mark_eV": -0.6}, "O 2p": {"electrons_per_atom": 5.0, "centre_eV": -3.55, "lower_mark_eV": -6.2, "upper_mark_eV": -1.8}}, "states_at_the_fermi_level_per_eV_per_atom": 0.3, "mean_states_per_eV_per_atom_in_ranges_from_the_fermi_level": {"−1.5 to 0 eV": 0.26, "−0.3 to 0 eV": 0.22, "0 to 0.3 eV": 0.43, "0 to 1.5 eV": 0.13}, "shares_at_the_fermi_level_percent": {"Ir 5d": 55, "O 2p": 33, "Ba 5d": 4, "Nd 5d": 4, "the rest": 3}, "states_at_the_fermi_level_per_eV_per_atom_of_its_element": {"Ba 5d": 0.063, "Nd 5d": 0.12, "Ir 5d": 1.63, "O 2p": 0.17}}, "ground_state": {"method": "r²SCAN", "program": "our DFT code", "energy_above_hull_meV_per_atom": 0, "magnetic_order_without_4f_moments": "ferromagnetic"}, "notes_on_the_results": {"notes": ["Within 1.5 eV of the Fermi level the density of states, per eV and atom and averaged over about 0.1 eV, is highest (0.52) at −0.80 eV. It stays above half of that from −1.13 to −0.58 eV. Within 1.5 eV of the Fermi level it is lowest (0.000) at the upper end of that range.", "The remaining notes are on the crystal's structure and ground state.", "The Ir ions lie on a symmetry axis and, by a rough count from the net moment, may have their d level partly filled. Uniform strains that split it led to no clearly lower state, but no run started from a Jahn–Teller distortion that alternates from ion to ion. So r²SCAN could have missed a gap that needs such a distortion, or an order of the orbitals or charges.", "By the formula's charges, its Ir has four 5d electrons, and in an octahedron spin–orbit coupling usually leaves such an ion with no moment (J = 0). So the real crystal may well have no moments on Ir, and no order of them. In our tests K₂OsBr₆ and Ba₂YIrO₆ kept their moments even with the coupling, though both are really non-magnetic (Warzanowski et al., doi:10.1103/PhysRevB.108.125120, 2023; and Hammerath et al., arXiv:1707.06027, 2017)."]}, "run_times": {"this_property": ["Our DFT code, r²SCAN single point with density of states, 2 runs (10 atoms, 7×7×7 k-mesh, 14×14×14 k-mesh for the density of states, spin-polarised): 14 to 15 s each on 16 vCPUs (AMD EPYC).", "Of these, the runs added for the analysis of the shells (methods run: r²SCAN) used 4.0 vCPU-minutes.", "Of these, the runs added for the analysis of the Fermi level (methods run: r²SCAN) used 3.7 vCPU-minutes.", "A calculation may also rest on runs that weren't added for it."]}}